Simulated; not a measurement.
{"formula": "Sc2NiPd5", "space_group": "Pbam", "property": "relaxed structure and formation energy", "method": {"name": "r²SCAN", "program": "dft", "known_error": "On magnetic metals in our tests, it missed measured formation enthalpies by 0.08 eV per atom and volumes by 2% on average. Its competing phases and elements may have used any of our builds. Put on one zero, their energies agreed within 0.13 meV per atom in nine of ten, but about one magnetic run in fifty ended in another state."}, "notes": ["A learned potential took the relaxation's first steps, and DFT finished it. No distortion of lower symmetry was looked for, except any that an order of spins or orbitals brings, so the crystal may be unstable against one.", "The hull is built from a list of measured and predicted phases of these elements, in the same method. Most of those were relaxed by a learned potential and then loosely by DFT, which in a few left the potential's cell as it was.", "In our tests the cohesive energies of 22 transition metals missed by 0.4 eV per atom on average, and a compound carries its elements' errors in proportion.", "The states at the Fermi level are averaged over about 0.1 eV.", "A label such as Pd1 counts that element's sites, in the structure's order.", "The formation energy is relative to hcp Sc (ferromagnetic in r²SCAN, unlike the real metal; the moments lower that metal by about 40 meV per Sc atom), ferromagnetic fcc Ni and fcc Pd (ferromagnetic in r²SCAN, unlike the real metal; the moments lower that metal by about 10 meV per Pd atom).", "Our list of phases has no other structure of this formula, so none was compared.", "r²SCAN can give a metal moments that are too large, or that the real one lacks, and can choose the wrong order."], "structure": {"cell": {"a": 5.556, "b": 11.093, "c": 3.945}, "sites": [["Sc", "4g", 0.2369, 0.3734, 0], ["Ni", "2b", 0, 0, 0.5], ["Pd", "2d", 0, 0.5, 0.5], ["Pd", "4g", 0.2285, 0.1177, 0], ["Pd", "4h", 0.0201, 0.7538, 0.5]], "relaxed_in": "r²SCAN", "before_relaxation": {"source": "a calculated one from the Alexandria database", "space_group": "Pbam", "cell": {"a": 5.599, "b": 11.17, "c": 4.002}, "sites": [["Sc", "4g", 0.2399, 0.3741, 0], ["Ni", "2b", 0, 0, 0.5], ["Pd", "2d", 0, 0.5, 0.5], ["Pd", "4g", 0.2313, 0.1186, 0], ["Pd", "4h", 0.0171, 0.7538, 0.5]]}}, "values": {"formation_energy_eV_per_atom": -0.775, "energy_above_hull_meV_per_atom": 14, "cohesive_energy_eV_per_atom": 4.93, "band_gap_eV": 0.0, "states_at_fermi_level_per_eV_per_atom": 0.52, "unenhanced_sommerfeld_coefficient_mJ_per_K2_per_mol_of_atoms": 1.22, "density_g_per_cm3": 9.3, "volume_Å3_per_atom": 15.19, "magnetic_order": "ferromagnetic", "kind_of_order_is_decided_in_this_method": true, "net_moment_μB_per_formula_unit": 0.68, "dimensions_of_bonding": 3, "is_polar": false, "nearest_neighbours_Å": {"Ni–Pd": 2.68, "Sc–Pd": 2.72}, "neighbours": {"Sc": "10 Pd at 2.72 to 2.84 Å and 2 Ni at 2.83 Å [cuboctahedron]", "Ni": "8 Pd (4 at 2.68, 2 at 2.73 and 2 at 2.78 Å) and 4 Sc at 2.83 Å [cuboctahedron]", "Pd1": "4 Sc at 2.76 Å, 2 Ni at 2.78 Å and 6 Pd (4 at 2.81 and 2 at 2.82 Å) [cuboctahedron]", "Pd2": "2 Ni at 2.68 Å, 4 Sc at 2.72 to 2.84 Å and 6 Pd (2 at 2.80, 2 at 2.81 and 2 at 2.85 Å) [cuboctahedron]", "Pd3": "1 Ni at 2.73 Å, 4 Sc (2 at 2.73 and 2 at 2.81 Å) and 7 Pd at 2.78 to 2.85 Å [cuboctahedron]"}, "shortest_distances_of_other_pairs_Å": {"Sc–Sc": 3.85, "Ni–Ni": 3.94}, "lowest_mixture_of_other_formulas": [{"formula": "ScPd3", "space_group": "Pm-3m", "share_of_atoms": 0.812, "formation_energy_eV_per_atom": -0.867, "structure_is_from": "the Materials Project"}, {"formula": "Sc3Ni8Pd", "space_group": "R3m", "share_of_atoms": 0.188, "formation_energy_eV_per_atom": -0.452, "structure_is_from": "Alexandria"}], "energy_above_that_mixture_meV_per_atom": 14}, "notes_on_the_results": {"notes": ["The relaxed crystal is itself among the listed phases, one from Alexandria."]}, "run_times": {"relaxation_and_ground_state": ["The learned potential PET-OMat, first guess at the structure, which DFT may not use (16 atoms): 8 s on 4 vCPUs (Intel Xeon).", "r²SCAN single point, 2 runs (16 atoms): 23 s (140 k-points, light settings) and 34 s (32 k-points, spin-polarised) on 4 vCPUs (AMD EPYC).", "r²SCAN single point, 16 runs (spin-polarised): from 11 s (16 atoms, 160 k-points, light settings) to 1.8 min (32 atoms, 200 k-points) on 16 vCPUs, summing to 12 min.", "r²SCAN relaxation, 5 runs (spin-polarised, 4 steps): from 24 s (16 atoms, 180 k-points) to 2.4 min (32 atoms, 200 k-points) on 16 vCPUs, summing to 5.4 min.", "r²SCAN single point with band energies (16 atoms, 400 k-points, bands at 179 k-points, spin-polarised): 64 s on 16 vCPUs (AMD EPYC).", "Together these used 4.9 vCPU-hours."]}}